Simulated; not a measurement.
{"formula": "Pd2Si", "space_group": "Pnma", "property": "shifts of the vibrations at Γ with pressure", "method": {"name": "harmonic modes at Γ, from force constants by perturbation theory in r²SCAN, in cells with 2% less and more volume, with the shape and atoms relaxed", "program": "The DFT code, with our own scripts for the modes and their slopes", "known_error": "In our only test on a metal, Sb, the slope was nearly twice the measured one, while in 14 insulators without moments, half of 62 measured slopes, all under 10 cm⁻¹ per GPa, were met within 0.4."}, "notes": ["A Grüneisen parameter is −d ln ν/d ln V, and a slope is that times the frequency over the bulk modulus, both at zero pressure and 0 K.", "Under 50 cm⁻¹ neither a Grüneisen parameter nor a slope counts as a value, since a small error in the forces can change them much.", "In our tests, two codes' Grüneisen parameters differed by up to 0.15 for lines above 170 cm⁻¹, and mostly by up to 0.4 for those from 90 to 150, and none under 90 was compared. For a line near 90 cm⁻¹ that pressure softens fast, they were −5.9 and −4.4.", "In our tests on 20 non-magnetic metals in r²SCAN, 1.5 times the k-points along each axis changed the highest line's Grüneisen parameter by 3% or less in 18, and by 10 and 14% in the other two.", "The k-points can move a metal's low modes far: in our tests a denser mesh raised one by half in one metal, and made a large imaginary one real in another."], "caution": "Some of these results are doubtful; see the notes after them.", "values": {"highest_mode_slope_cm-1_per_GPa": 4.0, "highest_mode_gruneisen_parameter": 1.76, "least_gruneisen_parameter_of_modes_from_50_cm-1": 1.2, "modes": [{"frequency_cm-1": 48, "symmetry": "B1u", "allowed_in": "infrared", "gruneisen_parameter": null, "slope_cm-1_per_GPa": null, "kinetic_energy_and_motion": "Pd 93%"}, {"frequency_cm-1": 87, "symmetry": "Au", "allowed_in": "neither Raman nor infrared", "gruneisen_parameter": 2.8, "slope_cm-1_per_GPa": 1.3, "kinetic_energy_and_motion": "Pd 88%"}, {"frequency_cm-1": 89, "symmetry": "B3u", "allowed_in": "infrared", "gruneisen_parameter": 3.6, "slope_cm-1_per_GPa": 1.8, "kinetic_energy_and_motion": "Pd 97%"}, {"frequency_cm-1": 90, "symmetry": "B2g", "allowed_in": "Raman", "gruneisen_parameter": 3.8, "slope_cm-1_per_GPa": 1.8, "kinetic_energy_and_motion": "Pd 100%"}, {"frequency_cm-1": 97, "symmetry": "Ag", "allowed_in": "Raman", "gruneisen_parameter": 2.9, "slope_cm-1_per_GPa": 1.6, "kinetic_energy_and_motion": "Pd 94%"}, {"frequency_cm-1": 108, "symmetry": "Ag", "allowed_in": "Raman", "gruneisen_parameter": 2.4, "slope_cm-1_per_GPa": 1.4, "kinetic_energy_and_motion": "Pd 98%"}, {"frequency_cm-1": 110, "symmetry": "B1g", "allowed_in": "Raman", "gruneisen_parameter": 2.6, "slope_cm-1_per_GPa": 1.6, "kinetic_energy_and_motion": "Pd 99%"}, {"frequency_cm-1": 118, "symmetry": "Au", "allowed_in": "neither Raman nor infrared", "gruneisen_parameter": 2.8, "slope_cm-1_per_GPa": 1.8, "kinetic_energy_and_motion": "Pd 96%"}, {"frequency_cm-1": 130, "symmetry": "B3g", "allowed_in": "Raman", "gruneisen_parameter": 2.3, "slope_cm-1_per_GPa": 1.6, "kinetic_energy_and_motion": "Pd 99%"}, {"frequency_cm-1": 133, "symmetry": "B1u", "allowed_in": "infrared", "gruneisen_parameter": 2.1, "slope_cm-1_per_GPa": 1.6, "kinetic_energy_and_motion": "Pd 91%"}, {"frequency_cm-1": 136, "symmetry": "Ag", "allowed_in": "Raman", "gruneisen_parameter": 1.2, "slope_cm-1_per_GPa": 0.9, "kinetic_energy_and_motion": "Pd 91%"}, {"frequency_cm-1": 145, "symmetry": "B2u", "allowed_in": "infrared", "gruneisen_parameter": 3.1, "slope_cm-1_per_GPa": 2.5, "kinetic_energy_and_motion": "Pd 94%"}, {"frequency_cm-1": 148, "symmetry": "B3u", "allowed_in": "infrared", "gruneisen_parameter": 2.5, "slope_cm-1_per_GPa": 2.0, "kinetic_energy_and_motion": "Pd 98%"}, {"frequency_cm-1": 150, "symmetry": "B2g", "allowed_in": "Raman", "gruneisen_parameter": 2.3, "slope_cm-1_per_GPa": 1.9, "kinetic_energy_and_motion": "Pd 99%"}, {"frequency_cm-1": 159, "symmetry": "B2g", "allowed_in": "Raman", "gruneisen_parameter": 2.0, "slope_cm-1_per_GPa": 1.8, "kinetic_energy_and_motion": "Pd 100%"}, {"frequency_cm-1": 165, "symmetry": "B3g", "allowed_in": "Raman", "gruneisen_parameter": 2.1, "slope_cm-1_per_GPa": 1.9, "kinetic_energy_and_motion": "Pd 77%, Si 23%"}, {"frequency_cm-1": 168, "symmetry": "B1u", "allowed_in": "infrared", "gruneisen_parameter": 2.2, "slope_cm-1_per_GPa": 2.0, "kinetic_energy_and_motion": "Pd 100%"}, {"frequency_cm-1": 175, "symmetry": "B1g", "allowed_in": "Raman", "gruneisen_parameter": 1.5, "slope_cm-1_per_GPa": 1.4, "kinetic_energy_and_motion": "Pd 72%, Si 28%"}, {"frequency_cm-1": 181, "symmetry": "B3u", "allowed_in": "infrared", "gruneisen_parameter": 2.22, "slope_cm-1_per_GPa": 2.2, "kinetic_energy_and_motion": "Pd 100%"}, {"frequency_cm-1": 192, "symmetry": "Ag", "allowed_in": "Raman", "gruneisen_parameter": 2.19, "slope_cm-1_per_GPa": 2.3, "kinetic_energy_and_motion": "Pd 83%, Si 17%"}, {"frequency_cm-1": 206, "symmetry": "B2g", "allowed_in": "Raman", "gruneisen_parameter": 2.0, "slope_cm-1_per_GPa": 2.2, "kinetic_energy_and_motion": "Pd 94%"}, {"frequency_cm-1": 254, "symmetry": "B3u", "allowed_in": "infrared", "gruneisen_parameter": 1.42, "slope_cm-1_per_GPa": 2.0, "kinetic_energy_and_motion": "Si 86%; stretches Pd–Si"}, {"frequency_cm-1": 266, "symmetry": "Ag", "allowed_in": "Raman", "gruneisen_parameter": 1.43, "slope_cm-1_per_GPa": 2.1, "kinetic_energy_and_motion": "Si 82%, Pd 18%; stretches Pd–Si"}, {"frequency_cm-1": 267, "symmetry": "B1u", "allowed_in": "infrared", "gruneisen_parameter": 1.6, "slope_cm-1_per_GPa": 2.3, "kinetic_energy_and_motion": "Si 87%; stretches Pd–Si"}, {"frequency_cm-1": 273, "symmetry": "B2u", "allowed_in": "infrared", "gruneisen_parameter": 2.5, "slope_cm-1_per_GPa": 3.7, "kinetic_energy_and_motion": "Si 82%, Pd 18%; stretches Pd–Si"}, {"frequency_cm-1": 275, "symmetry": "Au", "allowed_in": "neither Raman nor infrared", "gruneisen_parameter": 2.64, "slope_cm-1_per_GPa": 3.9, "kinetic_energy_and_motion": "Si 84%, Pd 16%; stretches Pd–Si"}, {"frequency_cm-1": 280, "symmetry": "B1g", "allowed_in": "Raman", "gruneisen_parameter": 2.7, "slope_cm-1_per_GPa": 4.1, "kinetic_energy_and_motion": "Si 71%, Pd 29%; stretches Pd–Si"}, {"frequency_cm-1": 284, "symmetry": "B3g", "allowed_in": "Raman", "gruneisen_parameter": 2.53, "slope_cm-1_per_GPa": 3.9, "kinetic_energy_and_motion": "Si 75%, Pd 25%; stretches Pd–Si"}, {"frequency_cm-1": 320, "symmetry": "B2g", "allowed_in": "Raman", "gruneisen_parameter": 1.39, "slope_cm-1_per_GPa": 2.4, "kinetic_energy_and_motion": "Si 95%; stretches Pd–Si"}, {"frequency_cm-1": 367, "symmetry": "Ag", "allowed_in": "Raman", "gruneisen_parameter": 2.18, "slope_cm-1_per_GPa": 4.3, "kinetic_energy_and_motion": "Si 84%, Pd 16%; stretches Pd–Si"}, {"frequency_cm-1": 370, "symmetry": "B1u", "allowed_in": "infrared", "gruneisen_parameter": 2.09, "slope_cm-1_per_GPa": 4.2, "kinetic_energy_and_motion": "Si 85%; stretches Pd–Si"}, {"frequency_cm-1": 399, "symmetry": "B3u", "allowed_in": "infrared", "gruneisen_parameter": 1.81, "slope_cm-1_per_GPa": 3.9, "kinetic_energy_and_motion": "Si 96%; stretches Pd–Si"}, {"frequency_cm-1": 419, "symmetry": "B2g", "allowed_in": "Raman", "gruneisen_parameter": 1.76, "slope_cm-1_per_GPa": 4.0, "kinetic_energy_and_motion": "Si 98%; stretches Pd–Si"}], "bulk_modulus_GPa": 184, "percent_change_of_axes_for_1_percent_of_volume": {"a": 0.33, "b": 0.41, "c": 0.27}}, "structure": {"cell": {"a": 6.299, "b": 3.708, "c": 7.296}, "sites": [["Pd", "4c", 0.0294, 0.25, 0.1582], ["Pd", "4c", 0.1396, 0.25, 0.5707], ["Si", "4c", 0.2516, 0.25, 0.8767]], "relaxed_in": "r²SCAN", "starting_structure": "a calculated one from the Alexandria database"}, "ground_state": {"method": "r²SCAN", "program": "dft", "energy_above_hull_meV_per_atom": 0, "magnetic_order": "none"}, "notes_on_the_results": {"notes": ["If it's really a metal, free electrons largely hide the infrared lines.", "A separate calculation of its harmonic spectrum, by frozen waves, found no imaginary mode at its own wavevectors."]}, "run_times": {"this_property": ["r²SCAN relaxation in a fixed cell, 6 runs (12 atoms, 500 k-points): from 12 s (3 steps) to 35 s (4 steps) on 16 vCPUs, summing to 1.9 min.", "r²SCAN DFPT Γ-point phonons with their ground state, 3 runs (12 atoms, 500 k-points): 13 to 28 min each on 16 vCPUs, summing to 57 min.", "Together these used 16 vCPU-hours."]}}